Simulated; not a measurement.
{"formula": "LiSeF5", "space_group": "Cc", "property": "point defect", "of": {"defect": "Cl on F's site", "site": ["F", "4a", 0.1459, 0.0149, 0.6926]}, "method": {"name": "r²SCAN supercell at one k-point, searched from several starting structures in PBEsol, corrected for its size, and set against HSE06's band edges", "program": "VASP 6.6.1, with our DFT code for the band edges and the permittivity, and pydefect 0.10.1 for the correction"}, "notes": ["An electron that might trap itself beside it wasn't sought. Only the nearest neighbours are listed, so longer bonds may be left out.", "The remaining notes are on the crystal's structure and ground state.", "The gap of a halide in r²SCAN is typically 25 to 35% too narrow, by our tests."], "caution": "Some of these results are doubtful; see the notes after them.", "values": {"stable_charges": null, "transition_levels": null, "formation_energy_with_fermi_level_at_valence_band_top_eV": null, "formation_energy_with_fermi_level_in_mid_gap_eV": null}, "structure": {"cell": {"a": 8.837, "b": 6.774, "c": 7.077, "beta": 112.14}, "sites": [["Li", "4a", 0, 0.156, 0], ["Se", "4a", 0.224, 0.2759, 0.724], ["F", "4a", 0.0928, 0.3332, 0.8723], ["F", "4a", 0.1459, 0.0149, 0.6926], ["F", "4a", 0.3274, 0.4807, 0.3039], ["F", "4a", 0.3883, 0.2027, 0.6329], ["F", "4a", 0.3586, 0.1935, 0.9544]], "relaxed_in": "r²SCAN", "starting_structure": "a calculated one from the Alexandria database"}, "ground_state": {"method": "r²SCAN", "program": "our DFT code", "energy_above_hull_meV_per_atom": 14, "magnetic_order": "none"}, "notes_on_the_results": {"notes": ["Charges from +2 to −2 were calculated, in a supercell of 70 atoms whose images lie 9.8 Å apart. There, at one mean-value k-point, away from Γ, VASP relaxed 19 defect structures with PBEsol, and then, with r²SCAN, the best at each charge that the defect held. A relaxation stops, often at its first step in the second functional, once it is predicted to gain under 4 meV more in the first or 8 meV in the second, and that gain is counted. One that runs out of steps may have up to 50 meV left. The size correction (after Kumagai and Oba) uses a static permittivity of 3.4 to 6.6 by axis. Of three sites it is on the one that is lowest at a charge of 0, by 0.10 and 0.13 eV in PBEsol. Its other charges were started only there, and on another site its levels may differ. Of the five sites that F has, only three were calculated.", "The band edges are HSE06's, by our DFT code, 7.2 eV apart. Aligned by the mean electrostatic potential, HSE06's valence-band top lies 0.70 eV below r²SCAN's, and its conduction-band bottom 0.48 eV above r²SCAN's, whose gap is 5.97 eV with the supercell's settings. Unless it is said below, a deep level stays put while those edges move, so its depth changes by that edge's shift.", "The defect's levels aren't settled, since at a charge of +2 and −2 the whole cell rearranged.", "The study goes on without counting those runs of the defect, so none of the numbers below is settled. That leaves no calculated state at a charge of −2, though one there may be stable. It may lie far lower, so any formation energy below may be far too high, and any charge beyond those that were calculated is a guess. As the Fermi level rises through the gap, the defect's charge goes from +1 to 0, then −1. (+1/0) lies 2.23 eV above the valence-band top and 4.93 eV below the conduction-band bottom: its hole traps itself on a single Cl (one with 1 Li and 1 Se neighbours). That comes from the closed shell's own orbital, counted from the band edge, which avoids the self-interaction that spreads such a carrier. This level moves with that edge, so HSE06's shift is no part of its depth. (0/−1) lies 5.22 eV above the valence-band top and 1.94 eV below the conduction-band bottom.", "At a charge of 0, it has 1 Se at 2.27 Å and 1 Li at 2.83 Å, where F had 1 Li at 1.88 Å and 1 Se at 1.88 Å (of which 1 Li is now 3.45 Å away), and lies 0.5 Å off the site, and one Li atom has moved 1.6 Å away from the defect's site. At a charge of −1, with one unpaired electron and 62% of the atoms' spin on one Se, it has 1 Se at 2.30 Å and 1 Li at 2.75 Å, where F had 1 Li at 1.88 Å and 1 Se at 1.88 Å (of which 1 Li is now 3.58 Å away), and lies 0.6 Å off the site, and one Li atom has moved 1.6 Å away from the defect's site. At a charge of +1 the defect has the trapped hole. 91% of its orbital is on one Cl. The Cl's bond to Se, of 2.27 Å, lengthens by 0.41 Å, and its bond to Li, of 2.83 Å, lengthens by 0.27 Å. The Cl moves 0.38 Å relative to those neighbours. Another bond of 1.93 Å, between one F and one Se, shortens by 0.18 Å.", "Formation energy, not settled: 0.99 eV with the Fermi level in mid-gap (−1.23 eV at the valence-band top and −0.94 eV at the conduction-band bottom), under the conditions of growth that favour the defect most, with chemical potentials, counted from the elements at 0 K, of −1.20 eV for Cl and −2.25 eV for F, in equilibrium with Cl₂ gas at 1000 K and 1 bar, elemental Se and solid SeF₄ from the Materials Project. Where the energy is below zero, the defect would form until it had moved the Fermi level. These energies put the crystal 14 meV per atom above its competing phases of other formulas, which is within the functional's error, so it is taken as level with them, which narrows the chemical potentials' range or fixes them.", "At a charge of +1 the defect can capture an electron from the conduction-band bottom, which frees 4.93 eV. Its luminescence isn't settled, since its levels aren't, so these numbers are only for information. The atoms then move, by 4.1 amu^½ Å in mass-weighted distance, and give 1.55 eV to phonons, so the emission peaks at 3.38 eV. Of that relaxation, 0.53 eV is the correction for the cell's size, mostly for the ions' polarisation beyond it. The motion and its forces are only those within the cell. By the forces that set off that motion, the phonons' mean energy is 43 meV, and so the Huang–Rhys factor is 36. That makes the band 0.61 eV wide at half its height in the cold, and 0.74 eV at 300 K. The two states' parabolas cross 1.8 eV up, which is the classical barrier to capture without light. Any error in HSE06's gap passes into these energies.", "At a charge of +2 and −2 at least one starting structure didn't settle, or rearranged the whole cell, and is left out.", "These further numbers aren't settled. States at a charge of +2 and −2 aren't counted, since the whole cell rearranged. If they are counted, then by r²SCAN's own states, at +2, +1, 0, −1 and −2, without the trapped one, (+2/0) lies 1.00 eV above the valence-band top, and (0/−2) lies 2.31 eV below the conduction-band bottom.", "The remaining notes are on the crystal's structure and ground state.", "The crystal's relaxation moved far from the starting structure."], "on_the_method": {"known_error": "This sort of defect wasn't checked systematically, but donors' levels deeper than 0.1 eV were 0.4 eV from measured ones on average, and anion vacancies' 0.6 eV; formation energies were 0.5 eV off for Schottky and Frenkel pairs, nearly all in halides, and a like calculation of neutral oxygen vacancies was 0.8 eV off."}}, "run_times": {"this_property": ["Our DFT code, r²SCAN single point (14 atoms, 48 k-points): 17 s on 4 vCPUs (Intel Xeon).", "Our DFT code, HSE06 single point with band energies (14 atoms, 30 k-points, bands at 4 k-points): 98 s on 16 vCPUs (Intel Xeon).", "Our DFT code, r²SCAN single point with band energies (14 atoms, 128 k-points, bands at 4 k-points): 28 s on 4 vCPUs (Intel Xeon).", "Our DFT code, r²SCAN DFPT Γ-point phonons, permittivity and Born charges with their ground state (14 atoms, 48 k-points, further k-points of its own for the field's response): 36 s on 16 vCPUs (Intel Xeon).", "pydefect, finite-size charge corrections, 23 runs: 2 to 3 s each on 4 vCPUs (AMD EPYC), summing to 59 s.", "Its runs, timed or not, include those on the perfect crystal, and any on an element, but not those behind its hull of competing phases."]}}